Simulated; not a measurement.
{"material": "amorphous In₃₆Sn₃₄Si₃₀ oxide", "nominal_atomic_percent": {"In": 12.77, "O": 64.54, "Si": 10.64, "Sn": 12.06}, "how_its_cells_were_made": "The learned potential PET-MAD-S 1.6 cooled 6 melts of about 100 atoms (starting temperature 3700 to 4200 K) at 81 to 93 K/ps, with its pressure corrected to DFT's, to 45% of their starting temperature, and then to 300 K in a few ps. VASP, in r²SCAN+rVV10 without spin, then relaxed each glass's atoms and volume at 0 K. Springs kept the hot anions from pairing. So fast a quench leaves more disorder than a real glass has, and the composition may really crystallise or unmix.", "cell": "Number 6 of 6. One cell's values scatter about the glass's.", "atoms_in_the_cell": {"In": 12, "O": 64, "Si": 11, "Sn": 12}, "structure": {"method": "A learned potential's quench, last relaxed in r²SCAN+rVV10 by our DFT code.", "cubic_cell_side_angstrom": 10.988, "positions_angstrom": {"In": [[10.5, 6.02, 8.14], [2.33, 4.93, 1.97], [6.07, 9.67, 0.22], [5.17, 4.93, 3.53], [7.43, 6.41, 7.28], [8.81, 10.31, 2.27], [6.23, 9.41, 6.37], [5.33, 4.62, 10.75], [10.75, 1.99, 2.63], [7.78, 2.87, 1.54], [0.9, 10.49, 4.41], [2.87, 2.7, 4.71]], "O": [[5.52, 9.64, 2.2], [6.99, 4.02, 3.16], [7.17, 0.15, 9.36], [7.82, 8.21, 6.17], [7.48, 2.38, 5.28], [2.65, 7.68, 3.77], [9.78, 10.41, 8.36], [3.83, 4.75, 7.32], [3.85, 2.06, 1.44], [5.82, 5.8, 9.18], [4.46, 4.98, 1.56], [10.34, 3.69, 7.69], [3.67, 1.74, 8.02], [8.1, 9.77, 0.44], [8.58, 6.53, 8.98], [7.52, 6.93, 1.36], [2.01, 9.01, 10.51], [4.81, 0.3, 10.64], [10.32, 1.35, 6.54], [4.57, 8.95, 5.02], [10.2, 4.69, 10.0], [9.43, 2.06, 9.56], [8.75, 6.29, 3.8], [0.17, 8.28, 4.11], [1.21, 8.2, 1.73], [1.05, 1.59, 4.24], [9.45, 3.56, 2.63], [0.43, 7.77, 8.89], [2.11, 5.69, 0.07], [10.27, 3.65, 5.13], [10.25, 9.83, 5.78], [3.47, 7.04, 8.73], [10.66, 10.21, 10.78], [6.23, 10.96, 4.73], [1.56, 2.88, 6.49], [8.03, 0.09, 6.43], [3.45, 3.6, 10.0], [5.02, 10.58, 7.6], [7.49, 4.41, 0.16], [6.29, 2.66, 7.61], [5.24, 8.17, 10.26], [5.75, 7.71, 7.58], [10.15, 7.08, 0.48], [1.87, 0.58, 10.89], [0.79, 5.9, 2.96], [6.35, 1.32, 1.77], [2.98, 7.0, 6.2], [2.61, 10.42, 2.87], [10.95, 10.72, 2.49], [3.12, 4.48, 3.84], [5.79, 2.53, 10.49], [9.14, 1.24, 1.13], [6.15, 6.77, 3.71], [9.66, 6.39, 6.32], [7.24, 4.7, 6.04], [1.52, 10.95, 7.87], [1.03, 2.8, 9.43], [5.02, 3.36, 5.23], [3.64, 0.76, 5.07], [8.75, 0.65, 3.86], [8.25, 8.6, 3.41], [2.24, 9.5, 5.78], [1.2, 3.14, 1.57], [1.53, 5.39, 7.93]], "Si": [[10.43, 3.25, 9.3], [7.61, 0.8, 4.97], [5.08, 7.24, 9.0], [10.88, 2.85, 6.36], [3.12, 8.22, 5.21], [2.96, 6.1, 7.53], [7.52, 7.13, 2.95], [5.18, 1.54, 0.7], [1.15, 7.41, 3.16], [6.35, 3.28, 6.13], [9.62, 10.91, 6.82]], "Sn": [[8.96, 0.26, 10.27], [2.58, 3.47, 8.2], [3.21, 0.07, 6.93], [9.44, 7.92, 5.06], [8.66, 5.98, 10.92], [5.6, 1.25, 8.83], [2.31, 2.42, 0.14], [1.02, 7.22, 10.84], [8.61, 4.33, 4.3], [4.52, 10.49, 3.59], [1.45, 10.15, 1.18], [0.67, 9.75, 9.13]]}}, "density": {"method": "The volume that VASP's r²SCAN+rVV10 gave after the learned potential's quench.", "known_error": "It was 4% from the measured density (root mean square) in 45 oxide glasses and dense films.", "g_per_cm3": 5.18}, "thermal_conductivity": {"method": "Calculated by the harmonic theory of Allen and Feldman, in r²SCAN+rVV10 without spin, by our plane-wave PAW DFT code. That relaxed the cell's atoms again at its volume, to 0.003 eV/Å, and found its force constants by perturbation theory, at 500 eV and Γ. They were interpolated to 4×4×4 wavevectors, with the long-ranged forces of the Born charges. A mode's diffusivity sums its couplings to the others by the heat flux, and we gave that sum's delta function a Gaussian's standard deviation of 1.2 meV, which is four spacings of the lower half of the modes. The modes have Bose–Einstein statistics, and the structure is frozen at every temperature. Anharmonicity, the long free paths of sound waves, any electrons' heat and a film's interfaces are left out.", "known_error": "It usually reads low, and it failed its check on films. For about 55 bulk oxide glasses at room temperature, it gave a median 0.8 of the measured value, and 0.65 to 1.1 for eight in ten. About a quarter of those were measured as diffusivities, which we multiplied by our own heat capacities. For 19 oxide and nitride films the median was 0.8 too, but that range was 0.5 to 1.6, and it predicted the changes between one laboratory's films no better than assuming none. In–Zn and In–Ga–Zn oxides read 0.45 to 0.75, and no oxide of Hf or Zr could be checked. Other temperatures are nearly unchecked, and the cold values can be much lower still, as Si₃N₄'s was at 100 K.", "at_300_k_w_per_m_k": 0.601, "along_x_y_and_z_at_300_k_w_per_m_k": [0.61, 0.58, 0.614], "by_temperature_w_per_m_k": {"100 K": 0.355, "150 K": 0.456, "200 K": 0.522, "250 K": 0.568, "300 K": 0.601, "400 K": 0.643, "500 K": 0.667, "600 K": 0.682}}, "dielectric_response": {"method": "Perturbation theory in r²SCAN+rVV10 by our DFT code, on a shifted 2×2×2 mesh, with the ions' part from the harmonic modes at Γ. One soft mode can dominate that part in a cell.", "known_error": "These weren't themselves checked against measurements. In 356 oxide cells both constants were a median 2% above those of a method in VASP, whose static constant erred by about 25% against measured oxides. That one was 1.6 to 1.8 times too high for five of nine films with much La or Zr, and only 0.4 to 0.6 of the four highest measured constants, those of Nb₂O₅, SrTa₂O₆, LaLuO₃ and a bismuth borate.", "electronic_dielectric_constant": 3.51, "static_dielectric_constant": 9.98, "mean_born_charges_e": {"In": 3.23, "O": -1.91, "Si": 3.3, "Sn": 3.92}}, "run_times": ["r²SCAN+rVV10 relaxation, perturbation theory with a field and Allen–Feldman sums in our DFT code (99 atoms): 543 s on 16 vCPUs (AMD EPYC)."]}